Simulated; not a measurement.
{"material": "amorphous B₂O₃ on Si", "family": "amorphous insulators on silicon, germanium and other cubic channels", "design": {"channel": "Si", "host": "B", "guest": null, "share": 0.1, "nitrogen": 0}, "what": "band alignment of amorphous B₂O₃ and Si(001), as the mean of 10 stacks", "method": "A stack is periodic, with two abrupt interfaces on Si(001), and has no native oxide, interlayer, hydrogen or fixed charge. The insulator has just enough extra anions to take the electrons of the faces' cut bonds. The insulator was melted and quenched between the faces by the learned potential PET-MAD, with every mass set to 25 u, under restraints that keep the channel whole, its back bonds free of anions, the anions apart and the film unpolarised. Then r²SCAN relaxed it for up to about eight steps at one k-point, with the channel's inner planes held, and lined up the two sides by the potentials at their atoms. The insulator's edges are medians over 6 cells of the glass alone, which PET-MAD quenched and r²SCAN relaxed. They are from PBE0 with 1/ε∞ of exact exchange, in one snapshot of PET-MAD's zero-point and 300 K vibrations. The channel's edges are HSE06's at r²SCAN's lattice, with the valence edge raised as spin–orbit coupling raises r²SCAN's. The code is our DFT code, but for the channel's lattice and spin–orbit shift and the glass's ε∞, which are VASP's. The optical permittivity is from r²SCAN in VASP.", "check_against_measurements": {"summary": "This method failed its check, against internal photoemission from one group on 12 channels and photoemission from seven groups on silicon. Between channels, a change in the insulator's conduction edge over the channel's valence edge was 0.68 eV off (root mean square), where 0.5 was allowed and predicting no change gives 0.70. A change of insulator was 0.69 eV off for electrons, against 0.64, and 0.87 for holes, against 0.92. Without silica, both were about twice as far off as predicting no change. Against internal photoemission, the conduction edges of insulators other than silica lay 0.5 eV too low on silicon, on average, and 0.5 eV too high on germanium. Barriers for holes were 0.7 eV too high on average, and Al₂O₃'s and HfO₂'s on silicon 0.9 to 2.3 eV too high. Nine of the alloy channels weren't compared, SiGe among them. The channel's gap, which the barrier for electrons subtracts, is unchecked, as are the density, the permittivity and the bonds.", "properties": {}}, "caveats": ["The potential feels no long-range field, and it sets where the ions near the interface end up, and so the interface's dipole. Melting eight pairs again in r²SCAN moved their mean barriers by up to 0.7 eV, and the standard errors leave that out.", "A stack has a gap if r²SCAN gives it over 0.3 eV at its one k-point. The others are averaged in, and the mean is unsound if they are the majority.", "By our own rule, a cell is partly crystallised if its cations' strongest Bragg peak is over half a perfect crystal's. Glassy ones have 0.15 to 0.4 of it, and some lie between.", "The hybrid's gaps of these glasses can miss those of real films by about 2 eV either way. Silica's is 9.9 eV against a measured 8.9 (Afanas'ev and Stesmans, 2000)."], "percent_of_stacks_with_a_gap": 100.0, "channel_gap_ev": 1.117, "values": {"electron_barrier_ev": 3.426, "hole_barrier_ev": 5.84, "insulator_gap_ev": 10.384, "density_g_cm3": 1.553, "optical_permittivity": 1.93}, "standard_errors_of_sampling": {"electron_barrier_ev": 0.267, "hole_barrier_ev": 0.295, "insulator_gap_ev": 0.211, "density_g_cm3": 0.052, "optical_permittivity": 0.038}, "standard_deviation_between_stacks_ev": 0.807, "with_the_glass_edges_from": {"r2scan": {"electron_barrier_ev": 2.331, "hole_barrier_ev": 3.152}, "hse06": {"electron_barrier_ev": 2.451, "hole_barrier_ev": 4.057}, "dielectric_dependent_pbe0_at_rest": {"electron_barrier_ev": 3.545, "hole_barrier_ev": 6.253}}, "partly_crystallised_but_counted_with_the_rest": {"stacks": "0 of 10", "cells_of_the_glass": "0 of 6"}, "definitions": "The barrier for holes is the channel's valence edge less the insulator's, and that for electrons is the insulator's conduction edge less the channel's. By our own rule, the glass's valence edge passes over one filled level for every 20 anions, which in oxides usually puts it 0.2 to 0.7 eV under the highest, and with nitrogen can put it further. Its conduction edge passes over up to as many empty levels that are spread over fewer than ten atoms.", "run_times": ["r²SCAN and HSE06 on the channel's crystal in our DFT code (8 atoms): 26 s on 16 vCPUs (Intel Xeon).", "melt, quench and vibrations of the glass with PET-MAD, 6 runs (130 atoms): 1,594 to 1,760 s each on 4 vCPUs (Intel Xeon).", "r²SCAN relaxation of the glass in our DFT code, 6 runs (130 atoms): 505 to 1,236 s each on 16 vCPUs (AMD EPYC, Intel Xeon).", "levels of the glass in our DFT code, once with HSE06 and twice with dielectric-dependent PBE0, 6 runs (130 atoms): 222 to 370 s each on 16 vCPUs (AMD EPYC, Intel Xeon).", "melt and quench of the insulator on the channel with PET-MAD, 10 runs (249 atoms): 623 to 1,571 s each on 16 vCPUs (AMD EPYC, Intel Xeon).", "r²SCAN relaxation of the stack in our DFT code, 10 runs (249 atoms): 131 to 528 s each on 16 vCPUs (AMD EPYC, Intel Xeon)."]}